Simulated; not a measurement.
{"formula": "MgS", "space_group": "Fm-3m", "property": "relaxed structure and ground state", "method": {"name": "r²SCAN+D3", "program": "dft", "in_general": "The crystal is relaxed with density functional theory in a plane-wave PAW code, using r²SCAN+D3, with spin. That is r²SCAN, a meta-GGA functional, with the D3(BJ) correction for dispersion forces. DFT starts from a learned potential's guess (PET-MAD or PET-OMat) where that lies near the starting structure, and from the starting structure too where the guess goes far. A few collinear magnetic orders are tried wherever a moment survives, and the relaxation keeps the starting symmetry unless such an order lowers it. All this is at 0 K, for perfectly ordered crystals, without zero-point energy, spin–orbit coupling or a Hubbard U. D3 adds an attraction between pairs of atoms, whose strength goes by their elements and their numbers of neighbours. It is used with Becke–Johnson damping and without its three-body term. D4 has one, but its pair terms differ too, since they depend on charges and have other fitted numbers. In the binding between layers, chains or molecules, that difference outweighed the triples in about half of 38 crystals that we compared. For some elements the pairs' strength can change abruptly with the number of neighbours, which put steps of up to 75 meV per atom in the energies of their measured crystals as we scaled the cells. Such steps turned up with Cr, Mn, Fe, Co, Ni, Ge, Mo, Tc, Ru, Pd, In, Sn, W, Re, Tl and Pb, though seldom with some of them."}, "values": {"volume_Å3_per_atom": 17.27, "density_g_per_cm3": 2.71, "formation_energy_eV_per_atom": -1.722, "band_gap_eV": 3.5, "least_direct_gap_eV": 4.81, "magnetic_order": "none"}, "structure": {"cell": {"a": 5.17}, "sites": [["Mg", "4a", 0, 0, 0], ["S", "4b", 0.5, 0.5, 0.5]], "relaxed_in": "r²SCAN+D3", "starting_structure": "a measured one from the Crystallography Open Database", "before_relaxation": {"space_group": "Fm-3m", "cell": {"a": 5.203}, "sites": [["Mg", "4a", 0, 0, 0], ["S", "4b", 0.5, 0.5, 0.5]]}}, "measured": ["Measured at an unlisted temperature: a = 5.203 Å (Wyckoff, Crystal Structures, volume 1, 1963; COD 9008672). The relaxed volume is 1.9% smaller."], "notes_on_the_results": {"notes": ["Relaxed MgS: space group Fm-3m, 2 atoms in the primitive cell, 17.27 Å³ per atom, 2.71 g/cm³", "Neighbours: Mg has 6 S at 2.58 Å [MgS₆ octahedron]. S has 6 Mg at 2.58 Å. The shortest Mg–Mg distance is 3.66 Å.", "Formation energy: −1.722 eV per atom, from hcp Mg (space group P6_3/mmc) and orthorhombic S₈ (space group Fddd).", "Magnetism: no moments survive from a start with parallel spins.", "Band gap (r²SCAN+D3): 3.50 eV, indirect, from Γ to X. The least direct gap is 4.81 eV, at Γ."]}, "run_times": {"this_calculation": ["r²SCAN+D3 single point, 2 runs (2 atoms): 1 s (10×10×10 k-mesh) and 4 s (6×6×6 k-mesh, spin-polarised) on 4 vCPUs (Intel Xeon).", "r²SCAN+D3 relaxation (2 atoms, 6×6×6 k-mesh, 4 steps): 2 s on 4 vCPUs (Intel Xeon).", "r²SCAN+D3 single point with band energies, 3 runs (2 atoms, 7×7×7 k-mesh): from 1 s (bands at 68 k-points) to 1 s (bands at 11 k-points) on 4 vCPUs, summing to 3 s.", "s-dftd3, D3 dispersion energies at several volumes (2 atoms): 2 s on 4 vCPUs (AMD EPYC).", "Together these used 48 vCPU-seconds."]}}